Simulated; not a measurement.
{"formula": "V12Ga3Al", "space_group": "Pmmm", "property": "relaxed structure and formation energy", "method": {"name": "r²SCAN", "program": "dft", "known_error": "On magnetic metals in our tests, it missed measured formation enthalpies by 0.08 eV per atom and volumes by 2% on average. Its competing phases and elements may have used any of our builds. Put on one zero, their energies agreed within 0.13 meV per atom in nine of ten, but about one magnetic run in fifty ended in another state."}, "notes": ["A learned potential took the relaxation's first steps, and DFT finished it. No distortion of lower symmetry was looked for, except any that an order of spins or orbitals brings, so the crystal may be unstable against one.", "The hull is built from a list of measured and predicted phases of these elements, in the same method. Most of those were relaxed by a learned potential and then loosely by DFT, which in a few left the potential's cell as it was.", "In our tests the cohesive energies of 22 transition metals missed by 0.4 eV per atom on average, and a compound carries its elements' errors in proportion.", "The states at the Fermi level are averaged over about 0.1 eV.", "A label such as V1 counts that element's sites, in the structure's order.", "The formation energy is relative to bcc V, α-Ga and fcc Al.", "Our list of phases has no other structure of this formula, so none was compared.", "r²SCAN can give a metal moments that are too large, or that the real one lacks, and can choose the wrong order."], "caution": "Some of these results are doubtful; see the notes after them.", "structure": {"cell": {"a": 4.776, "b": 4.807, "c": 9.66}, "sites": [["V", "2m", 0, 0.2495, 0], ["V", "2n", 0, 0.2503, 0.5], ["V", "2s", 0.5, 0, 0.1252], ["V", "2s", 0.5, 0, 0.3733], ["V", "4x", 0.2534, 0.5, 0.25], ["Ga", "1f", 0.5, 0.5, 0], ["Ga", "2q", 0, 0, 0.25], ["Al", "1h", 0.5, 0.5, 0.5]], "relaxed_in": "r²SCAN", "before_relaxation": {"source": "a calculated one from the Alexandria database", "space_group": "Pmmm", "cell": {"a": 4.79, "b": 4.793, "c": 9.556}, "sites": [["V", "2m", 0, 0.2499, 0], ["V", "2n", 0, 0.2525, 0.5], ["V", "2s", 0.5, 0, 0.1238], ["V", "2s", 0.5, 0, 0.3745], ["V", "4x", 0.2495, 0.5, 0.2503], ["Ga", "1f", 0.5, 0.5, 0], ["Ga", "2q", 0, 0, 0.25], ["Al", "1h", 0.5, 0.5, 0.5]]}}, "values": {"formation_energy_eV_per_atom": -0.229, "energy_above_hull_meV_per_atom": 49, "cohesive_energy_eV_per_atom": 4.49, "band_gap_eV": 0.0, "states_at_fermi_level_per_eV_per_atom": 0.71, "unenhanced_sommerfeld_coefficient_mJ_per_K2_per_mol_of_atoms": 1.68, "density_g_per_cm3": 6.34, "volume_Å3_per_atom": 13.86, "magnetic_order": "antiferromagnetic", "kind_of_order_is_decided_in_this_method": true, "net_moment_μB_per_formula_unit": 0.0, "dimensions_of_bonding": 3, "is_polar": false, "nearest_neighbours_Å": {"V–V": 2.36, "V–Al": 2.67, "V–Ga": 2.67}, "neighbours": {"V1 and V3": "10 V (2 at 2.40 to 2.42 and 8 at 2.93 to 2.96 Å) and 4 Ga at 2.67 to 2.70 Å", "V2 and V4": "10 V (2 at 2.40 to 2.45 and 8 at 2.93 to 2.96 Å), 2 Al at 2.67 to 2.70 Å and 2 Ga at 2.67 to 2.70 Å", "V5": "10 V (2 at 2.36 to 2.42 and 8 at 2.93 to 2.96 Å), 3 Ga at 2.69 Å and 1 Al at 2.69 Å", "Ga1 and Ga2": "12 V at 2.67 to 2.70 Å [icosahedron]", "Al": "12 V (4 at 2.67, 4 at 2.69 and 4 at 2.70 Å) [icosahedron]"}, "lowest_mixture_of_other_formulas": [{"formula": "V3Ga", "space_group": "Fm-3m", "share_of_atoms": 0.75, "formation_energy_eV_per_atom": -0.278, "structure_is_from": "our own calculations"}, {"formula": "V3Al", "space_group": "Fm-3m", "share_of_atoms": 0.25, "formation_energy_eV_per_atom": -0.278, "structure_is_from": "our own calculations"}], "energy_above_that_mixture_meV_per_atom": 49}, "notes_on_the_results": {"notes": ["The relaxed crystal is itself among the listed phases, one from Alexandria.", "In its magnetic order, a distortion shifts atoms by up to 0.09 Å, which is averaged out in the structure that is given."]}, "run_times": {"relaxation_and_ground_state": ["The learned potential PET-OMat, first guess at the structure, which DFT may not use (16 atoms): 8 s on 4 vCPUs (AMD EPYC).", "r²SCAN single point, 3 runs (16 atoms): from 13 s (196 k-points, light settings) to 42 s (48 k-points, spin-polarised) on 4 vCPUs (Intel Xeon), summing to 90 s.", "r²SCAN single point, 67 runs (spin-polarised): from 8 s (16 atoms, 192 k-points, light settings) to 8.5 min (32 atoms, 108 k-points, light settings) on 16 vCPUs, summing to 67 min.", "r²SCAN relaxation, 7 runs (spin-polarised): from 20 s (16 atoms, 180 k-points, 6 steps) to 4.2 min (32 atoms, 96 k-points, 6 steps) on 16 vCPUs, summing to 16 min.", "r²SCAN single point, 5 runs (16 atoms, 196 k-points, spin-polarised, light settings): 22 s to 2.6 min each on 16 vCPUs, summing to 8.1 min.", "r²SCAN single point with band energies (16 atoms, 512 k-points, bands at 289 k-points, spin-polarised): 74 s on 16 vCPUs (AMD EPYC).", "Together these used 25 vCPU-hours."]}}